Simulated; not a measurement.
{"series": "Sn in conducting borides, oxides and phosphides, on a metal's site", "what_changes": "the host", "about": "These values are gathered from the members' own records, and the series may have further members that aren't given here. A pair of members is compared in the methods that have both. The methods disagree on it if two put it in opposite orders, each by more than any stated margin, and it's otherwise too close to tell if one is within that margin. Signs are counted likewise. A percentage is null where the mean size is within the margin. Agreement between methods doesn't show that they're right.", "quantities": [{"quantity": "the solution energy from the guest's element, with the replaced atom going to its own pure element, in eV", "methods_and_checks": [{"for": ["TiB₂ (Ti site)", "ZrB₂ (Zr site)", "NbB₂ (Nb site)", "MoP (Mo site)", "HfB₂ (Hf site)", "TaB₂ (Ta site)", "IrO₂ (Ir site)"], "about": "Calculated in the DFT code at 0 K, at r²SCAN's structures, which began from a learned potential's search. The other methods are single points. These solution energies haven't been checked against measurements."}, {"for": ["RuO₂ (Ru site)"], "about": "The other methods are single points. These solution energies haven't been checked against measurements."}], "members": [{"member": "TiB₂ (Ti site)", "note": "Its own record lists a doubt.", "r²SCAN": 7.83, "PBEsol": 7.67, "RPBE": 7.5, "optB86b-vdW": 7.7}, {"member": "ZrB₂ (Zr site)", "note": "Its own record lists a doubt.", "r²SCAN": 6.68, "PBEsol": 6.5, "RPBE": 6.41, "optB86b-vdW": 6.54}, {"member": "NbB₂ (Nb site)", "note": "Its own record lists a doubt.", "r²SCAN": 6.97, "PBEsol": 6.83, "RPBE": 6.67, "optB86b-vdW": 6.72}, {"member": "MoP (Mo site)", "r²SCAN": 4.99, "PBEsol": 4.97, "RPBE": 4.78, "optB86b-vdW": 4.86}, {"member": "RuO₂ (Ru site)"}, {"member": "HfB₂ (Hf site)", "note": "Its own record lists a doubt.", "r²SCAN": 7.28, "PBEsol": 7.06, "RPBE": 6.87, "optB86b-vdW": 7.06}, {"member": "TaB₂ (Ta site)", "note": "Its own record lists a doubt.", "r²SCAN": 6.99, "PBEsol": 6.76, "RPBE": 6.48, "optB86b-vdW": 6.6}, {"member": "IrO₂ (Ir site)", "r²SCAN": -2.22, "PBEsol": -1.9, "RPBE": -1.96, "optB86b-vdW": -1.92}]}, {"quantity": "the migration barrier of the guest and a vacancy as a pair, along the easiest direction, in eV", "methods_and_checks": [{"for": ["TiB₂ (Ti site)", "ZrB₂ (Zr site)", "NbB₂ (Nb site)", "MoP (Mo site)", "HfB₂ (Hf site)", "TaB₂ (Ta site)", "IrO₂ (Ir site)"], "about": "Calculated in the DFT code at 0 K, at r²SCAN's structures, which began from a learned potential's search. The other methods are single points. In compounds, activation energies were on average 51% off the measured ones, and 9 of 10 were too high. That misses our mark for the values."}, {"for": ["RuO₂ (Ru site)"], "about": "The other methods are single points. In compounds, activation energies were on average 51% off the measured ones, and 9 of 10 were too high. That misses our mark for the values."}], "members": [{"member": "TiB₂ (Ti site)", "note": "A host atom's hop limits the path, and atoms can take wrong sites well under its top. Cycles with two host atoms on wrong sites weren't tried, so the barrier is an upper bound. Its own record lists a doubt.", "r²SCAN": 5.77, "PBEsol": 5.9, "RPBE": 5.48, "optB86b-vdW": 5.65}, {"member": "ZrB₂ (Zr site)", "note": "Its own record lists a doubt.", "r²SCAN": 5.07, "PBEsol": 5.3, "RPBE": 4.98, "optB86b-vdW": 5.09}, {"member": "NbB₂ (Nb site)", "note": "Its own record lists a doubt.", "r²SCAN": 4.85, "PBEsol": 5.19, "RPBE": 4.79, "optB86b-vdW": 4.86}, {"member": "MoP (Mo site)", "note": "A host atom's hop limits the path, and atoms can take wrong sites well under its top. Cycles with two host atoms on wrong sites weren't tried, so the barrier is an upper bound. Its own record lists a doubt.", "r²SCAN": 3.77, "PBEsol": 3.86, "RPBE": 3.61, "optB86b-vdW": 3.72}, {"member": "RuO₂ (Ru site)"}, {"member": "HfB₂ (Hf site)", "note": "A host atom's hop limits the path, and atoms can take wrong sites well under its top. Cycles with two host atoms on wrong sites weren't tried, so the barrier is an upper bound. Its own record lists a doubt.", "r²SCAN": 5.63, "PBEsol": 5.8, "RPBE": 5.38, "optB86b-vdW": 5.55}, {"member": "TaB₂ (Ta site)", "note": "Its own record lists a doubt.", "r²SCAN": 4.99, "PBEsol": 5.3, "RPBE": 4.87, "optB86b-vdW": 4.95}, {"member": "IrO₂ (Ir site)", "note": "Its own record lists a doubt.", "r²SCAN": 4.96, "PBEsol": 4.71, "RPBE": 4.11, "optB86b-vdW": 4.57}]}, {"quantity": "the activation energy at a fixed concentration of vacancies, in eV", "methods_and_checks": [{"for": ["TiB₂ (Ti site)", "ZrB₂ (Zr site)", "NbB₂ (Nb site)", "MoP (Mo site)", "HfB₂ (Hf site)", "TaB₂ (Ta site)", "IrO₂ (Ir site)"], "about": "Calculated in the DFT code at 0 K, at r²SCAN's structures, which began from a learned potential's search. The other methods are single points. In compounds, activation energies were on average 51% off the measured ones, and 9 of 10 were too high. That misses our mark for the values."}, {"for": ["RuO₂ (Ru site)"], "about": "The other methods are single points. In compounds, activation energies were on average 51% off the measured ones, and 9 of 10 were too high. That misses our mark for the values."}], "members": [{"member": "TiB₂ (Ti site)", "note": "A host atom's hop limits the path, and atoms can take wrong sites well under its top. Cycles with two host atoms on wrong sites weren't tried, so the barrier is an upper bound. Its own record lists a doubt.", "r²SCAN": 5.19, "PBEsol": 5.34, "RPBE": 4.92, "optB86b-vdW": 5.09}, {"member": "ZrB₂ (Zr site)", "note": "Its own record lists a doubt.", "r²SCAN": 4.55, "PBEsol": 4.78, "RPBE": 4.48, "optB86b-vdW": 4.58}, {"member": "NbB₂ (Nb site)", "note": "Its own record lists a doubt.", "r²SCAN": 4.39, "PBEsol": 4.79, "RPBE": 4.4, "optB86b-vdW": 4.47}, {"member": "MoP (Mo site)", "note": "A host atom's hop limits the path, and atoms can take wrong sites well under its top. Cycles with two host atoms on wrong sites weren't tried, so the barrier is an upper bound. Its own record lists a doubt.", "r²SCAN": 3.26, "PBEsol": 3.38, "RPBE": 3.11, "optB86b-vdW": 3.22}, {"member": "RuO₂ (Ru site)"}, {"member": "HfB₂ (Hf site)", "note": "A host atom's hop limits the path, and atoms can take wrong sites well under its top. Cycles with two host atoms on wrong sites weren't tried, so the barrier is an upper bound. Its own record lists a doubt.", "r²SCAN": 5.06, "PBEsol": 5.23, "RPBE": 4.85, "optB86b-vdW": 5.0}, {"member": "TaB₂ (Ta site)", "note": "Its own record lists a doubt.", "r²SCAN": 4.61, "PBEsol": 4.98, "RPBE": 4.58, "optB86b-vdW": 4.65}, {"member": "IrO₂ (Ir site)", "note": "Its own record lists a doubt.", "r²SCAN": 4.92, "PBEsol": 4.69, "RPBE": 4.08, "optB86b-vdW": 4.54}]}, {"quantity": "the binding energy of the lowest pair of the guest and a vacancy, positive where they attract, in eV", "methods_and_checks": [{"for": ["TiB₂ (Ti site)", "ZrB₂ (Zr site)", "NbB₂ (Nb site)", "MoP (Mo site)", "HfB₂ (Hf site)", "TaB₂ (Ta site)", "IrO₂ (Ir site)"], "about": "Calculated in the DFT code at 0 K, at r²SCAN's structures, which began from a learned potential's search. The other methods are single points. In compounds, activation energies were on average 51% off the measured ones, and 9 of 10 were too high. That misses our mark for the values."}, {"for": ["RuO₂ (Ru site)"], "about": "The other methods are single points. In compounds, activation energies were on average 51% off the measured ones, and 9 of 10 were too high. That misses our mark for the values."}], "members": [{"member": "TiB₂ (Ti site)", "note": "A host atom's hop limits the path, and atoms can take wrong sites well under its top. Cycles with two host atoms on wrong sites weren't tried, so the barrier is an upper bound. Its own record lists a doubt.", "r²SCAN": 0.57, "PBEsol": 0.56, "RPBE": 0.56, "optB86b-vdW": 0.56}, {"member": "ZrB₂ (Zr site)", "note": "Its own record lists a doubt.", "r²SCAN": 0.52, "PBEsol": 0.52, "RPBE": 0.5, "optB86b-vdW": 0.51}, {"member": "NbB₂ (Nb site)", "note": "Its own record lists a doubt.", "r²SCAN": 0.45, "PBEsol": 0.41, "RPBE": 0.39, "optB86b-vdW": 0.4}, {"member": "MoP (Mo site)", "note": "A host atom's hop limits the path, and atoms can take wrong sites well under its top. Cycles with two host atoms on wrong sites weren't tried, so the barrier is an upper bound. Its own record lists a doubt.", "r²SCAN": 0.51, "PBEsol": 0.48, "RPBE": 0.5, "optB86b-vdW": 0.5}, {"member": "RuO₂ (Ru site)"}, {"member": "HfB₂ (Hf site)", "note": "A host atom's hop limits the path, and atoms can take wrong sites well under its top. Cycles with two host atoms on wrong sites weren't tried, so the barrier is an upper bound. Its own record lists a doubt.", "r²SCAN": 0.58, "PBEsol": 0.57, "RPBE": 0.53, "optB86b-vdW": 0.55}, {"member": "TaB₂ (Ta site)", "note": "Its own record lists a doubt.", "r²SCAN": 0.38, "PBEsol": 0.32, "RPBE": 0.29, "optB86b-vdW": 0.3}, {"member": "IrO₂ (Ir site)", "note": "Its own record lists a doubt.", "r²SCAN": 0.03, "PBEsol": 0.03, "RPBE": 0.02, "optB86b-vdW": 0.03}]}]}